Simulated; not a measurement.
{"formula": "La2Pt2Ge", "space_group": "Immm", "property": "optical response and colour of a metal", "method": {"name": "r²SCAN", "program": "dft", "known_error": "In our tests on 21 metals, its reflectance near 633 nm missed the measured one by 4 percentage points in the median, but by 19 to 28 in copper, TiN and AuAl₂, and in an earlier test by 38 in VN."}, "notes": ["The spectrum is that of independent particles, without local fields or spin–orbit coupling. The free electrons' damping isn't calculated, but taken as 0.1 eV. The transitions between bands are smeared by 0.1 eV, and their lifetimes, which would smooth peaks and dips, are left out.", "A reflectance is a flat surface's at normal incidence, and the colour is that of its mirror reflection in daylight. They and ε are means over polarisations. The film is free-standing and has that mean ε, and the sunlight is AM1.5G. The sphere is far smaller than the wavelength, and a value for a range is a mean over photon energy.", "r²SCAN misplaces the f levels of La, so the transitions from or to them are unreliable.", "The lowest plasmon is taken as the first energy at which ε₁ rises through zero with an ε₂ under 2, or under 5 if that zero is sharp. The strongest peak of energy loss can lie far higher. Over 8 eV ε₁ often grazes zero, so the plasmon can be many eV wide, and another zero could have counted. Its energy hasn't been tested against measurement."], "values": {"unscreened_plasma_energy_of_free_electrons_eV": 3.11, "least_unscreened_plasma_energy_over_polarisations_eV": 2.61, "polarisation_of_plasmon_and_onset": "along a", "lowest_plasmon_eV": 12.41, "interband_onset_eV": null, "reflectance_percent": {"450 nm": 46, "550 nm": 52, "633 nm": 52, "650 nm": 52}, "permittivity_at_633_nm": {"ε1": 4.8, "ε2": 21}, "interband_ε2": {"0.5 eV": 47, "0.75 eV": 35, "1 eV": 24, "1.25 eV": 26, "1.5 eV": 24, "2 eV": 21, "3 eV": 12, "5 eV": 10}, "colour_CIELAB": {"L*": 77, "a*": 0, "b*": 6, "C*": 6}, "sunlight_absorbed_by_an_opaque_piece_percent": 47, "daylight_through_a_10_nm_film_percent": 24, "width_of_hyperbolic_range_eV": 0.0, "absorption_of_a_small_sphere_in_water_um2_per_um3": {"400 to 700 nm": 15, "700 to 1350 nm": 4.8}, "mean_interband_ε2_from_800_to_2500_nm": 30}, "structure": {"cell": {"a": 4.59, "b": 5.697, "c": 8.698}, "sites": [["La", "4i", 0, 0, 0.3005], ["Pt", "4g", 0, 0.2606, 0], ["Ge", "2b", 0, 0.5, 0.5]], "relaxed_in": "r²SCAN", "starting_structure": "a guess, made by putting other elements into a known structure and scaling its cell"}, "ground_state": {"method": "r²SCAN", "program": "dft", "energy_above_hull_meV_per_atom": 101, "magnetic_order": "none"}, "notes_on_the_results": {"notes": ["The free electrons' plasma energy is 3.11 eV (3.7 along a, 2.6 along b and 2.9 along c). The plasmon is given for light polarised along a, where the crystal conducts best. That polarisation's ε₁ first rises through zero at 2.38 eV, but with an ε₂ of 11 that is too damped to count as a plasmon. The lowest zero that is sharp, or has little loss, is the plasmon at 12.41 eV.", "Up to 8 eV, the mean ε₂ of the transitions between bands has a local peak of 15 at 4.0 eV. For light polarised along a, the ε₂ of the transitions between bands is already over 1 at 0.3 eV, the lowest energy that is looked at, so no onset is given. A clear window, in which it stays under 1 just above the plasmon, is looked for only where the plasmon lies under 5 eV.", "At 633 nm, by axis, ε is −2.6 + 16i along a, 11 + 30i along b and 6.2 + 18i along c. Depending on the polarisation, it reflects 53% along a, 56% along b and 47% along c, a contrast of 9 points.", "The absorption of a small sphere of it in water has no strong, clear peak between 0.5 and 5 eV, but rises to 53 μm² per μm³ by 5 eV. The sphere's plasmon needs ε₁ near −3.5 and a small ε₂.", "From 0.38 eV to 4.34 eV, ε₁ is negative for one polarisation and positive for another. But to count as hyperbolic it has to be larger in size than ε₂ in both, and no such range is 0.05 eV wide. Within that stretch it comes nearest at 0.96 eV, where ε is −19 + 41i along a, 25 + 21i along b and 5.6 + 15i along c."]}, "run_times": {"this_property": ["r²SCAN single point with independent-particle optics (5 atoms, 576 k-points, 288-point k-mesh for the optics, 104 bands, k·p interpolation between the k-points): 71 s on 4 vCPUs (AMD EPYC)."]}}